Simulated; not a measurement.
{"formula": "CdCr2S4", "space_group": "Fd-3m", "property": "electric field gradients and quadrupole couplings", "method": {"name": "r²SCAN", "program": "dft", "known_error": "In our tests on 74 crystals, none a known magnet or with a U, 83 quadrupole couplings lay typically 10% from the measured ones, but small ones can be far off, and in four salts with nearly degenerate d orbitals Fe's Mössbauer splittings were mostly 1.6 to 3 times too large."}, "notes": ["The gradients are for atoms at rest. Vzz is the tensor's principal value of largest size. A coupling is the size of eQVzz/h, for the isotope's tabulated quadrupole moment Q (Stone, IAEA, INDC(NDS)-0833, 2021).", "The gradients are those of the magnetic state, whose order, uneven filling of the orbitals or slight distortion can give a site a gradient or an asymmetry that the structure's symmetry forbids. Where it makes a site's atoms differ, the largest is given. An NQR line leaves out the hyperfine field of that order, which would split it.", "The remaining notes are on the crystal's structure and ground state.", "r²SCAN can choose the wrong magnetic order, or give one to a crystal that really has none."], "caution": "The crystal's structure or ground state is in some doubt; see the notes after the results.", "values": {"sites": {"Cd": {"Vzz_1e21_V_per_m2": 0.0}, "Cr": {"Vzz_1e21_V_per_m2": -1.25, "asymmetry": 0.0, "isotope": "53Cr", "quadrupole_coupling_size_MHz": 4.52, "highest_NQR_line_MHz": 2.26}, "S": {"Vzz_1e21_V_per_m2": 2.15, "asymmetry": 0.0, "Vzz_axis": "along ⟨111⟩ (towards a neighbouring Cd)", "isotope": "33S", "quadrupole_coupling_size_MHz": 3.6, "highest_NQR_line_MHz": 1.8}}}, "structure": {"origin_choice": 2, "cell": {"a": 10.284}, "sites": [["Cd", "8a", 0.125, 0.125, 0.125], ["Cr", "16d", 0.5, 0.5, 0.5], ["S", "32e", 0.2652, 0.2652, 0.2652]], "relaxed_in": "r²SCAN", "starting_structure": "a measured one from the Crystallography Open Database"}, "ground_state": {"method": "r²SCAN", "program": "dft", "energy_above_hull_meV_per_atom": 0, "magnetic_order": "ferromagnetic"}, "notes_on_the_results": {"notes": ["Among the atoms of S, Vzz lies along 4 different directions.", "By Löwdin's projections, S's p orbital along the axis of Vzz holds 1.63 electrons, and the two across it 1.62 each on average. These counts move charge from anions to cations, so they compare only between sites with like neighbours, and to about 0.03 electron. In our tests an imbalance of under 0.2 electron followed the gradient poorly.", "The remaining notes are on the crystal's structure and ground state.", "The gap depends on the magnetic order: on the k-points of the final runs in r²SCAN, an order with opposed spins at +12.9 meV per Cr has a gap about 0.5 eV wider than the given order's.", "Without a U, the gap in r²SCAN of a compound with moments on an open d shell can be several times too narrow."]}, "run_times": {"this_property": ["r²SCAN single point with electric field gradients (14 atoms, 6×6×6 k-mesh, spin-polarised): 25 s on 4 vCPUs (AMD EPYC).", "r²SCAN single point (14 atoms, 6×6×6 k-mesh, spin-polarised): 35 s on 4 vCPUs (AMD EPYC).", "Together these used 4.0 vCPU-minutes."]}}